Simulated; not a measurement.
{"property": "binding energies and charge levels of a defect pair", "host": "germanium", "formula": "Ge", "space_group": "Fd-3m", "defect": "Al on a site of Ge next to Si on a site of Ge", "symbol": "Al_Ge–Si_Ge", "method": "The defects' values and the gaps are calculated by DFT, and not measured. The main ones are the hybrid HSE06's, with r²SCAN's beside them where those were obtained. The program is the DFT code, a plane-wave PAW code, at 420 eV, with one mean-value k-point in each supercell. In every functional the cell is held at r²SCAN's lattice, and the host's sites and the distances between them are r²SCAN's. At each charge r²SCAN relaxed many starts in the small cell (sites, bonds made or broken, spins and random moves), and the best of those in the main cell. HSE06 then relaxed the best few at the charges that might be stable, with further starts where a carrier might settle on one atom. In the main cell the lowest states' energies add r²SCAN's change from that k-point to a 2×2×2 mesh. Charged cells have Kumagai and Oba's correction (Phys. Rev. B 89, 195205), by our own code, with the static permittivity. Band edges are the perfect crystal's in the same functional, a hybrid's from a coarse mesh plus r²SCAN's change to a fine one, and they aren't shifted to the measured gap. As a check of the size, r²SCAN's lowest structures were relaxed again in the large cell. There is no spin–orbit coupling, dispersion term or vibrational energy. Each run's spin is collinear and fixed. Open shells with no net spin were tried only on dangling bonds in a covalent crystal, or where some moments had turned over by themselves. Holes on separate anions were mostly tried only with parallel spins, so their net spin is undecided.", "known_error": "Against 60 measured levels of pairs, most of them in Si and none a deep one in an oxide, this method's HSE06 missed by 0.09 eV on average and by at most 0.42, so close levels or spins may be in the wrong order, and 14 of the 60 came out metastable or at or beyond a band's edge. Against 18 measured binding energies HSE06 missed by 0.21 eV on average and by at most 0.74, nearly always binding too strongly. Other functionals' values weren't checked against measurements. Levels in wide-gap oxides and nitrides are probably less sure, since they move with the share of exact exchange. The large cell moved about 95% of r²SCAN's levels and bindings by 0.09 eV or less, though it tends to move a layered host's further. Searching 61 defects again, with three times the random moves, found a lower state in HSE06 for 5 of them, by 0.2 to 0.5 eV, and at 7 of 183 stable charges.", "definitions": "The two parts are nearest neighbours of their kinds of site, and an interstitial lies beside its partner or on an atom beside it. A binding energy is the separate parts' energy less the pair's, so it's positive where they attract. At a fixed charge the parts share it in the cheapest way that their counted states allow, which may leave a hole (h⁺) or an electron (e⁻) to the crystal. At a given Fermi level each has its own stable charge, and electrons come and go at that level. A neutral defect is the lowest of its neutral state and its charged ones with their carriers given to the crystal, at the band's edge or self-trapped. Each charge has the lowest sites, shape and spin that were found for it, so a level may join states on unlike sites. Levels are thermodynamic. Stable charges, structures and unlabelled values are HSE06's. A level at or just beyond an edge is of a localised state, and may lie inside the real gap, above all where HSE06's is too narrow. Another functional's values are for the same charges, from its own valence band, and may lie outside its own gap. They're left out where no such state was obtained in it, or its lowest isn't counted. A state isn't counted if a carrier has over 30% of its weight spread on the far half of the atoms, so shallow, hydrogen-like levels are missing, and such a donor or acceptor shows as charged across the gap. Nor is one in which the host breaks down at an extreme charge, by joining its anions with more holes than the parts bring or by further atoms leaving their sites, though most that have a milder charge's shape do count, as do most pairs with v_O at +2. Such states weren't searched in full. A state's energy is its cell's less the perfect cell's, with its electrons exchanged at the valence band's top and no reservoir for its atoms. Its nearest atoms are in Å from its middle. An atom's moment is the spin in its share of the cell, which can be a neighbour's dangling bond's. A small v is a vacancy.", "notes_with_values_in_HSE06_unless_they_name_another_method": [], "band_gap_eV": {"HSE06": 0.75, "r2SCAN": 0.35}, "binding_energies": {"at_fixed_charge": [{"reaction": "Al_Ge(-1) + Si_Ge(0) → Al_Ge–Si_Ge(-1)", "binding_eV": {"HSE06": -0.04, "r2SCAN": -0.05, "r2SCAN_in_the_large_cell": -0.05}}], "by_fermi_level_in_HSE06": [{"fermi_level": "the valence band's top", "reaction": "Al_Ge(-1) + Si_Ge(0) → Al_Ge–Si_Ge(-1)", "binding_eV": {"HSE06": -0.04}}, {"fermi_level": "mid-gap", "reaction": "Al_Ge(-1) + Si_Ge(0) → Al_Ge–Si_Ge(-1)", "binding_eV": {"HSE06": -0.04}}, {"fermi_level": "the conduction band's bottom", "reaction": "Al_Ge(-1) + Si_Ge(0) → Al_Ge–Si_Ge(-1)", "binding_eV": {"HSE06": -0.04}}], "between_neutral_defects_in_HSE06": {"binding_eV": {"HSE06": -0.04}, "with_their_carriers_in_the_crystal": ["Al_Ge–Si_Ge(-1)", "Al_Ge(-1)"]}, "further_apart_in_r2SCAN": {"charge": -1, "about": "Some pairings beyond nearest neighbours, on the nearest pair's kinds of site, each relaxed once at its spin, with no search. A negative energy means that it's bound more strongly.", "pairings": [{"sites_apart_Å": 4.01, "energy_above_the_nearest_pair_eV": {"r2SCAN": -0.06}}, {"sites_apart_Å": 4.71, "energy_above_the_nearest_pair_eV": {"r2SCAN": -0.05}}, {"sites_apart_Å": 5.68, "energy_above_the_nearest_pair_eV": {"r2SCAN": -0.05}}]}}, "stable_charges_in_HSE06": [-1], "charge_transition_levels": [], "parts_alone": {"Al_Ge": {"stable_charges_in_HSE06": [-1], "charge_transition_levels": []}, "Si_Ge": {"stable_charges_in_HSE06": [0], "charge_transition_levels": []}}, "states": [{"method": "HSE06, with r²SCAN's change to the finer mesh in its energy", "charge": -1, "stable_for_fermi_levels_eV": [0.0, 0.75], "net_spin_μB": 0, "structure": "One Si lies on a 4-fold site of Ge, with 3 Ge at 2.40 to 2.41 Å and 1 Al at 2.43 Å. One Al lies on a 4-fold site of Ge, with 1 Si at 2.43 Å and 3 Ge at 2.46 Å. Those two atoms are 2.43 Å apart.", "energy_eV": {"HSE06": 7418.043}, "of_which_Kumagai_Oba_correction_eV": 0.102, "nearest_atoms": ["Si -0.71 0.70 -0.70", "Al 0.71 -0.70 0.70", "Ge -2.09 2.09 0.69", "Ge -2.09 -0.69 -2.09", "Ge 0.69 2.09 -2.09", "Ge 2.14 0.68 2.14", "Ge 2.14 -2.14 -0.68", "Ge -0.68 -2.14 2.14"]}], "search": {"charges_tried": [-3, -2, -1, 0, 1], "r2SCAN_relaxations_in_the_small_cell": 118, "r2SCAN_relaxations_in_the_main_cell": 5, "HSE06_relaxations": 1}, "host_crystal": {"lattice": "relaxed in r²SCAN", "primitive_cell_Å": ["0.0000 2.8377 -2.8377", "-2.8373 -2.8377 0.0000", "0.0000 2.8377 2.8377"], "atoms_Å": ["Ge -2.1280 0.7094 -2.1283", "Ge -0.7093 2.1283 2.1283"], "static_permittivity_in_r2SCAN_xx_yy_zz": [17.6, 17.6, 17.6], "supercells": {"small": {"atoms": 64, "nearest_image_Å": 11.3}, "main": {"atoms": 216, "nearest_image_Å": 17.0, "matrix": [[3, 6, 3], [3, 0, 3], [3, 0, -3]], "k_point": [0.23, -0.23, -0.25]}, "large": {"atoms": 440, "nearest_image_Å": 23.7}}}, "run_times": ["search of many r²SCAN relaxations, four at a time, in the small cell, 8 runs (64 atoms): 412 to 1,339 s each on 16 vCPUs (AMD EPYC).", "r²SCAN relaxation, in the main cell: 79 s on 32 vCPUs (AMD EPYC).", "r²SCAN relaxation, in the main cell, 8 runs: 6 to 10 s each on one H100.", "HSE06 band edges, in the primitive cell (2 atoms): 10 s on 32 vCPUs (AMD EPYC).", "r²SCAN band edges, in the primitive cell, 2 runs (2 atoms): 6 to 20 s each on 32 vCPUs (AMD EPYC).", "HSE06 relaxation, in the main cell, 2 runs: 16 to 18 s each on one H100.", "r²SCAN single point, in the main cell on 2×2×2 k-points: 239 s on 32 vCPUs (AMD EPYC).", "r²SCAN single point, in the main cell on 2×2×2 k-points, 5 runs: 10 to 11 s each on one H100.", "r²SCAN single point, in the main cell: 5 s on one H100.", "r²SCAN relaxation, in the large cell, 2 runs: 14 to 17 s each on one H100."]}